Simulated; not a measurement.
{"formula": "RhPdCuAl", "space_group": "F-43m", "property": "orbital make-up of the electronic states", "method": {"name": "r²SCAN, with Löwdin's projections of the states", "program": "our DFT code", "known_error": "In our tests on 61 crystals, our DFT code and VASP agreed within 0.05 eV on a centre and 1 point on a share nine times in ten, but another choice of orbitals often changes a share by 10 to 60% of itself, and typically moves a centre by 0.1 eV, or by 0.3 for an early metal's d and 0.7 for a metal's p."}, "notes": ["Our DFT code projects the states on free atoms' orbitals, made orthogonal by Löwdin's method, and our own script averages over energy, so counts and shares are approximate.", "A shell's centre is the mean energy of the middle 80% of its filled states, over all its element's atoms, and its marks are the means around their 10% and 90% points. Its count includes its share of the bonds, so a formally empty shell has one too.", "Energies are from the Fermi level, and states are counted down to −12 eV, or −17 for Al 3p. A shell may have gaps between its marks, so its centre is a mean and needn't be a level. Weight in a distant band can pull a mark far out, and the centre too.", "Densities of states are of both spins, and are converged to about 5%, except beside narrow peaks and in dips. Those at the Fermi level are averaged over about 0.1 eV, so beside a steep edge they take in its tail.", "The rest of the states lies in shells that aren't named, such as most elements' outer s, or in no orbital, as between the atoms. Most metals' empty p shells aren't projected on, so their neighbours' counts and shares take in part of that weight."], "structure": {"cell": {"a": 5.956}, "sites": [["Rh", "4a", 0, 0, 0], ["Pd", "4b", 0.5, 0.5, 0.5], ["Cu", "4c", 0.25, 0.25, 0.25], ["Al", "4d", 0.75, 0.75, 0.75]], "relaxed_in": "r²SCAN", "starting_structure": "a calculated one from the Alexandria database"}, "values": {"filled_shells": {"Rh 4d": {"electrons_per_atom": 8.6, "centre_eV": -2.31, "lower_mark_eV": -4.8, "upper_mark_eV": -0.6}, "Pd 4d": {"electrons_per_atom": 9.4, "centre_eV": -3.48, "lower_mark_eV": -5.2, "upper_mark_eV": -1.3}, "Cu 3d": {"electrons_per_atom": 9.7, "centre_eV": -2.37, "lower_mark_eV": -4.2, "upper_mark_eV": -1.0}, "Al 3p": {"electrons_per_atom": 2.1, "centre_eV": -3.87, "lower_mark_eV": -6.3, "upper_mark_eV": -1.1}}, "states_at_the_fermi_level_per_eV_per_atom": 0.2, "mean_states_per_eV_per_atom_in_ranges_from_the_fermi_level": {"−1.5 to 0 eV": 0.94, "−0.3 to 0 eV": 0.39, "0 to 0.3 eV": 0.18, "0 to 1.5 eV": 0.28}, "shares_at_the_fermi_level_percent": {"Rh 4d": 35, "Al 3p": 18, "Cu 3d": 18, "Pd 4d": 10, "the rest": 19}, "states_at_the_fermi_level_per_eV_per_atom_of_its_element": {"Rh 4d": 0.29, "Pd 4d": 0.081, "Cu 3d": 0.15, "Al 3p": 0.15}}, "ground_state": {"method": "r²SCAN", "program": "our DFT code", "energy_above_hull_meV_per_atom": 40, "magnetic_order": "none"}, "notes_on_the_results": {"notes": ["Within 1.5 eV of the Fermi level the density of states, per eV and atom and averaged over about 0.1 eV, is highest (2.36) at the lower end of that range. Within 1.5 eV of the Fermi level it is lowest (0.17) at +0.35 eV."]}, "run_times": {"this_property": ["Our DFT code, r²SCAN single point with density of states (4 atoms, 10×10×10 k-mesh, 19×19×19 k-mesh for the density of states): 20 s on 4 vCPUs (AMD EPYC)."]}}